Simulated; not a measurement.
{"formula": "Mg6GaGe2", "space_group": "Immm", "property": "orbital make-up of the electronic states", "method": {"name": "r²SCAN, with Löwdin's projections of the states", "program": "our DFT code", "known_error": "In our tests on 61 crystals, our DFT code and VASP agreed within 0.05 eV on a centre and 1 point on a share nine times in ten, but another choice of orbitals often changes a share by 10 to 60% of itself, and typically moves a centre by 0.1 eV, or by 0.3 for an early metal's d and 0.7 for a metal's p."}, "notes": ["Our DFT code projects the states on free atoms' orbitals, made orthogonal by Löwdin's method, and our own script averages over energy, so counts and shares are approximate.", "A shell's centre is the mean energy of the middle 80% of its filled states, over all its element's atoms, and its marks are the means around their 10% and 90% points. Its count includes its share of the bonds, so a formally empty shell has one too.", "Energies are from the Fermi level, and states are counted down to −17 eV. A shell may have gaps between its marks, so its centre is a mean and needn't be a level. Weight in a distant band can pull a mark far out, and the centre too.", "Densities of states are of both spins, and are converged to about 5%, except beside narrow peaks and in dips. Those at the Fermi level are averaged over about 0.1 eV, so beside a steep edge they take in its tail.", "The rest of the states lies in shells that aren't named, such as most elements' outer s, or in no orbital, as between the atoms. Most metals' empty p shells aren't projected on, so their neighbours' counts and shares take in part of that weight."], "values": {"filled_shells": {"Ga 4s": {"electrons_per_atom": 1.6, "centre_eV": -6.33, "lower_mark_eV": -7.2, "upper_mark_eV": -2.8}, "Ga 4p": {"electrons_per_atom": 4.0, "centre_eV": -1.66, "lower_mark_eV": -3.9, "upper_mark_eV": -0.3}, "Ge 4s": {"electrons_per_atom": 1.7, "centre_eV": -8.46, "lower_mark_eV": -9.3, "upper_mark_eV": -4.6}, "Ge 4p": {"electrons_per_atom": 4.5, "centre_eV": -2.22, "lower_mark_eV": -4.0, "upper_mark_eV": -0.6}}, "states_at_the_fermi_level_per_eV_per_atom": 0.26, "mean_states_per_eV_per_atom_in_ranges_from_the_fermi_level": {"−1.5 to 0 eV": 0.44, "−0.3 to 0 eV": 0.32, "0 to 0.3 eV": 0.22, "0 to 1.5 eV": 0.11}, "shares_at_the_fermi_level_percent": {"Ge 4p": 44, "Ga 4p": 44, "Ge 4s": 1, "Ga 4s": 1, "the rest": 11}, "states_at_the_fermi_level_per_eV_per_atom_of_its_element": {"Ga 4s": 0.015, "Ga 4p": 1.01, "Ge 4s": 0.008, "Ge 4p": 0.51}}, "structure": {"cell": {"a": 4.481, "b": 6.429, "c": 13.632}, "sites": [["Mg", "4g", 0, 0.2531, 0], ["Mg", "8l", 0, 0.2515, 0.3341], ["Ga", "2b", 0, 0.5, 0.5], ["Ge", "4j", 0.5, 0, 0.3327]], "relaxed_in": "r²SCAN", "starting_structure": "a calculated one, made by putting other elements into a structure from the Materials Project or the Crystallography Open Database and relaxing it with the learned potential PET-OMat"}, "ground_state": {"method": "r²SCAN", "program": "our DFT code", "energy_above_hull_meV_per_atom": 31, "magnetic_order": "none"}, "notes_on_the_results": {"notes": ["Within 1.5 eV of the Fermi level the density of states, per eV and atom and averaged over about 0.1 eV, is highest (0.53) at −0.75 eV. Within 1.5 eV of the Fermi level it is lowest (0.029) at +0.85 eV."]}, "run_times": {"this_property": ["Our DFT code, r²SCAN single point with density of states (9 atoms, 8×8×8 k-mesh, 16×16×16 k-mesh for the density of states): 39 s on 16 vCPUs (AMD EPYC)."]}}